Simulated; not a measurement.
{"formula": "NiO", "space_group": "Fm-3m", "property": "sound speeds, the Debye temperature, and rough estimates of the thermal conductivity", "method": {"name": "Christoffel's equation for sound, starting from the crystal as relaxed in r²SCAN", "program": "dft", "run_in": "r²SCAN", "by_quantity": ["Debye temperature, longitudinal speed of sound, transverse speed of sound: r²SCAN, from the elastic constants"], "in_general": "The elastic constants, from strained cells in the ground state's own method, give the speeds and the Debye temperature. Cahill's model gives the conductivity of a glass, and Slack's formula a rough one for the crystal, with no scattering calculated and the anharmonicity guessed from Poisson's ratio. In our test on 51 measured crystals, with r²SCAN's elastic constants, Slack's was typically off by a factor of 2.6, either way. The ground state's own program gives the stresses. Our own scripts fit the elastic constants to them, and apply the published formulas."}, "structure": {"cell": {"a": 4.163}, "sites": [["Ni", "4a", 0, 0, 0], ["O", "4b", 0.5, 0.5, 0.5]], "relaxed_in": "r²SCAN", "starting_structure": "a measured one from the Crystallography Open Database"}, "values": {"longitudinal_sound_speed_of_a_polycrystal_in_km/s": 7.15, "shear_sound_speed_of_a_polycrystal_in_km/s": 3.83, "Debye_mean_of_the_sound_speeds_in_km/s": 4.25, "highest_sound_speed_in_any_direction_in_km/s": 7.64, "lowest_sound_speed_in_any_direction_in_km/s": 3.44, "acoustic_impedance_of_a_polycrystal_in_MRayl": 49.2, "Debye_temperature_from_the_elastic_constants_in_K": 608, "least_lattice_thermal_conductivity_at_300_K_by_Cahill's_model_in_W/(m_K)": 1.46, "lattice_thermal_conductivity_at_300_K_by_Slack's_formula_in_W/(m_K)": 36.5}, "notes_on_the_results": {"notes": ["Sound, from the elastic constants by the DFT code's r²SCAN: in a polycrystal 7.15 km/s lengthwise and 3.83 in shear, from a bulk modulus of 218 GPa, a shear modulus of 101 GPa and a density of 6.88 g/cm³. Its acoustic impedance is 49.2 MRayl.", "The three waves' speeds in km/s are 7.64, 3.44 and 3.44 along a. Over all directions they range from 3.44 to 7.64.", "Debye temperature: 608 K, from a mean speed of 4.25 km/s, which is over the single crystal's directions and weights the slowest waves most.", "Cahill's model gives 1.46 W/(m K) at 300 K for the conductivity that its lattice would have as a glass, which is roughly the least that it could have.", "Slack's formula gives 36 W/(m K) at 300 K, for 2 atoms in the primitive cell and a Grüneisen parameter of 1.77, which is only guessed from Poisson's ratio, 0.30. No scattering of phonons was calculated."]}, "run_times": {"this_calculation": ["r²SCAN relaxation in a fixed cell for the elastic constants, 5 runs (4 atoms, 500 k-points, spin-polarised, 1 step): 24 to 38 s each on 4 vCPUs (Intel Xeon), summing to 2.8 min."]}}